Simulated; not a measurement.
{"formula": "C16H14Cr2O4Se", "space_group": "C2/c", "property": "electric field gradients and quadrupole couplings", "method": {"name": "r²SCAN+rVV10", "program": "dft", "known_error": "In our tests on 74 crystals, 83 quadrupole couplings of various elements lay typically 10% from the measured ones, and within 25% four times in five, though small ones can be far off."}, "notes": ["The gradients are for atoms at rest. Vzz is the tensor's principal value of largest size. A coupling is the size of eQVzz/h, for the isotope's tabulated quadrupole moment Q (Stone, IAEA, INDC(NDS)-0833, 2021). A site's number counts its element's sites in the structure's order.", "Our tests had no ²H. Where water or a CH₃, NH₃ or NH₄ group turns, a measured coupling is an average, and can be far smaller."], "caution": "Some of these results are doubtful; see the notes after them.", "structure": {"cell": {"a": 10.015, "b": 7.721, "c": 20.755, "beta": 103.24}, "sites": [["Cr", "8f", 0.0734, 0.0089, 0.1588], ["H", "8f", 0.0093, 0.3613, 0.0425], ["H", "8f", 0.0284, 0.1755, -0.005], ["H", "8f", 0.1533, 0.3404, 0.0079], ["H", "8f", 0.1644, 0.3746, 0.1713], ["H", "8f", 0.1538, 0.3598, 0.321], ["H", "8f", 0.1841, 0.3605, 0.7477], ["H", "8f", 0.2124, 0.0758, 0.5534], ["C", "8f", 0.0457, 0.2205, 0.6404], ["C", "8f", 0.0828, 0.2686, 0.0312], ["C", "8f", 0.094, 0.0586, 0.3955], ["C", "8f", 0.1605, 0.1794, 0.0921], ["C", "8f", 0.1951, 0.2487, 0.1573], ["C", "8f", 0.219, 0.0108, 0.0949], ["C", "8f", 0.2107, 0.5238, 0.8385], ["C", "8f", 0.2255, 0.376, 0.8002], ["O", "8f", 0.0366, 0.3664, 0.6272], ["O", "8f", 0.1974, 0.0946, 0.4308], ["Se", "4e", 0, 0.0102, 0.25]], "relaxed_in": "r²SCAN+rVV10", "starting_structure": "a measured one from the Crystallography Open Database"}, "values": {"sites": {"Cr": {"Vzz_1e21_V_per_m2": 6.73, "asymmetry": 0.29, "isotope": "53Cr", "quadrupole_coupling_size_MHz": 24.4, "highest_NQR_line_MHz": 12.4}, "H1": {"Vzz_1e21_V_per_m2": 2.8, "asymmetry": 0.03, "isotope": "2H", "quadrupole_coupling_size_MHz": 0.194, "highest_NQR_line_MHz": 0.147}, "H2": {"Vzz_1e21_V_per_m2": 2.81, "asymmetry": 0.03, "isotope": "2H", "quadrupole_coupling_size_MHz": 0.194, "highest_NQR_line_MHz": 0.147}, "H3": {"Vzz_1e21_V_per_m2": 2.79, "asymmetry": 0.03, "isotope": "2H", "quadrupole_coupling_size_MHz": 0.193, "highest_NQR_line_MHz": 0.146}, "H4": {"Vzz_1e21_V_per_m2": 2.95, "asymmetry": 0.05, "isotope": "2H", "quadrupole_coupling_size_MHz": 0.204, "highest_NQR_line_MHz": 0.155}, "H5": {"Vzz_1e21_V_per_m2": 2.93, "asymmetry": 0.06, "isotope": "2H", "quadrupole_coupling_size_MHz": 0.202, "highest_NQR_line_MHz": 0.154}, "H6": {"Vzz_1e21_V_per_m2": 2.97, "asymmetry": 0.05, "isotope": "2H", "quadrupole_coupling_size_MHz": 0.205, "highest_NQR_line_MHz": 0.156}, "H7": {"Vzz_1e21_V_per_m2": 2.91, "asymmetry": 0.05, "isotope": "2H", "quadrupole_coupling_size_MHz": 0.201, "highest_NQR_line_MHz": 0.153}, "C1": {"Vzz_1e21_V_per_m2": -6.28, "asymmetry": 0.09}, "C2": {"Vzz_1e21_V_per_m2": 1.04, "asymmetry": 0.15}, "C3": {"Vzz_1e21_V_per_m2": -6.38, "asymmetry": 0.11}, "C4": {"Vzz_1e21_V_per_m2": 3.06, "asymmetry": 0.06}, "C5": {"Vzz_1e21_V_per_m2": 2.36, "asymmetry": 0.22}, "C6": {"Vzz_1e21_V_per_m2": 2.33, "asymmetry": 0.26}, "C7": {"Vzz_1e21_V_per_m2": 2.3, "asymmetry": 0.24}, "C8": {"Vzz_1e21_V_per_m2": 2.58, "asymmetry": 0.23}, "O1": {"Vzz_1e21_V_per_m2": 0.99, "asymmetry": 0.88, "Vzz_axis": "at 77° to its shortest bond (to C)", "isotope": "17O", "quadrupole_coupling_size_MHz": 0.612, "highest_NQR_line_MHz": 0.165}, "O2": {"Vzz_1e21_V_per_m2": 1.36, "asymmetry": 0.49, "Vzz_axis": "at 83° to its shortest bond (to C)", "isotope": "17O", "quadrupole_coupling_size_MHz": 0.839, "highest_NQR_line_MHz": 0.241}, "Se": {"Vzz_1e21_V_per_m2": -25.8, "asymmetry": 0.2}}}, "ground_state": {"method": "r²SCAN+rVV10", "program": "dft", "energy_above_hull_meV_per_atom": 311, "magnetic_order": "none"}, "notes_on_the_results": {"notes": ["By Löwdin's projections, O1's p orbital along the axis of Vzz holds 1.50 electrons, and the two across it 1.55 each on average; O2's p orbital along the axis of Vzz holds 1.49 electrons, and the two across it 1.55 each on average. These counts move charge from anions to cations, so they compare only between sites with like neighbours, and to about 0.03 electron. In our tests an imbalance of under 0.2 electron followed the gradient poorly.", "Where the asymmetry is near 1, Vzz's sign and axis say little.", "The remaining notes are on the crystal's structure and ground state.", "Its volume ends 10% smaller than in the measured structure from which it began. The calculation leaves out thermal and zero-point expansion.", "In our tests on crystals of molecules, so narrow a gap in r²SCAN+rVV10 was typically 25 to 40% narrower than HSE06's."]}, "run_times": {"this_property": ["r²SCAN+rVV10 single point with electric field gradients (74 atoms, 64 k-points): 37 s on 16 vCPUs (Intel Xeon).", "r²SCAN+rVV10 single point (74 atoms, 64 k-points): 82 s on 16 vCPUs (Intel Xeon).", "Together these used 32 vCPU-minutes."]}}